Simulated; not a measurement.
{"formula": "SrTiF6", "space_group": "R-3", "property": "band gap under pressure", "method": {"name": "r²SCAN, from cells of slightly less and more volume with the shape and atoms relaxed, at 0 K", "program": "dft", "known_error": "In our tests of r²SCAN on nine mostly stiff crystals without moments, the gap's dE/d ln V was on average 1.0 eV from the measured one and its dE/dP 7 meV per GPa, though a soft crystal's error per GPa can be many times that."}, "notes": ["The remaining notes are on the crystal's structure and ground state.", "The gap of a halide in r²SCAN is typically 25 to 35% too narrow, by our tests."], "caution": "Some of these results are doubtful; see the notes after them.", "values": {"gap_slope_with_pressure_meV_per_GPa": -238, "gap_slope_with_log_volume_eV": 0.36, "least_direct_gap_slope_with_log_volume_eV": -0.03, "hydrostatic_bulk_modulus_GPa": 1.5}, "structure": {"cell": {"a": 5.594, "c": 15.029}, "sites": [["Sr", "3a", 0, 0, 0], ["Ti", "3b", 0, 0, 0.5], ["F", "18f", 0.0492, 0.4074, 0.2389]], "relaxed_in": "r²SCAN", "starting_structure": "a guess, made by putting other elements into another crystal's structure, and relaxing or resizing it with learned potentials"}, "ground_state": {"method": "r²SCAN", "program": "dft", "energy_above_hull_meV_per_atom": 13, "band_gap_eV": 5.56, "magnetic_order": "none"}, "notes_on_the_results": {"notes": ["With 2% less and more volume (steps of 0.02 in ln V), and the shape and atoms relaxed, the pressure changes by +0.03 and −0.03 GPa, which is a bulk modulus of 1.5 GPa. Each 1% of volume changes a by 0.57% and c by −0.14%.", "The r²SCAN gap changes by −7 meV when squeezed and by +7 meV when stretched, so dE/d ln V is 0.36 eV and dE/dP is −237.7 meV per GPa.", "The least direct gap changes by −1 meV when squeezed and by −2 meV when stretched, so its dE/d ln V is −0.03 eV and its dE/dP is 17.6 meV per GPa. The two sides differ, so that slope is rough.", "Its elastic constants give a hydrostatic bulk modulus of 1.1 GPa instead, so the modulus and any slopes are rough.", "A slope of under 1 eV in the volume is within the method's error, so even its sign is unsure.", "The remaining notes are on the crystal's structure and ground state.", "The crystal lies 13 meV per atom above another structure of this formula, one built by analogy with a form of BaTiF₆, in space group R-3m."]}, "run_times": {"this_property": ["r²SCAN relaxation in a fixed cell, 5 runs (8 atoms, 7×7×7 k-mesh): from 6 s (1 step) to 10 s (4 steps) on 16 vCPUs (AMD EPYC), summing to 37 s.", "r²SCAN single point with band energies, 3 runs (8 atoms, 4×4×4 k-mesh): from 9 s (bands at 55 k-points) to 9 s (bands at 46 k-points) on 4 vCPUs (AMD EPYC), summing to 27 s.", "Together these used 12 vCPU-minutes."]}}